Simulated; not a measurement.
{"formula": "TeI4", "space_group": "I4_1/amd", "property": "the band gap as a Kohn–Sham gap plus an explicit derivative discontinuity", "method": {"name": "the GLLB-SC potential, starting from the crystal as relaxed in r²SCAN+rVV10", "program": "GPAW 26.7.0", "run_in": "GLLB-SC", "in_general": "Kuisma and colleagues' potential (2010) models exact exchange, and jumps when an electron is added. It runs self-consistently on the ground state's structure, in any antiferromagnetic order, without spin–orbit coupling. Against measured gaps (Tran and Blaha's list, 2017), at measured cells, ours err by 0.35 eV without bias for 29 common s–p semiconductors. They average 0.8 eV too high for 19 wide-gap insulators, and 0.9 too low for four copper(I) compounds. GPAW gives the levels and the discontinuity, and our own scripts find the band edges. Any check in JDFTx uses pseudopotentials from an atomic solver of our own, since it can't read GPAW's files."}, "values": {"band_gap_in_GLLB-SC_in_eV": 2.6, "excess_of_the_least_direct_gap_over_the_band_gap_in_GLLB-SC_in_eV": 0.03}, "structure": {"origin_choice": 2, "cell": {"a": 16.895, "c": 11.79}, "sites": [["Te", "16h", 0, 0.1106, 0.229], ["I", "16h", 0, 0.12, 0.5051], ["I", "16h", 0, 0.1261, -0.005], ["I", "32i", 0.1237, 0.0015, 0.2399]], "relaxed_in": "r²SCAN+rVV10", "starting_structure": "a calculated one from the Materials Project"}, "notes_on_the_results": {"notes": ["Band gap in GLLB-SC, by GPAW, on the structure that r²SCAN+rVV10 gave: 2.60 eV, indirect, from a point near k = (0.22, 0, 0.37) to a point near k = (0, 0, 0.53). At their nearest, the two edges' k-points lie 0.12 Å⁻¹ apart. The least direct gap is 2.63 eV, at a point near k = (0.11, 0, 0.47). Here k is in the reciprocal axes of the conventional cell.", "The Kohn–Sham levels lie 1.81 eV apart, and the derivative discontinuity raises the empty ones by 0.79 eV.", "Band gap in r²SCAN+rVV10 itself, by our DFT code in the ground state: 1.75 eV, indirect, from the zone-boundary point k = (0.5, 0, 0.5) to a point near k = (0, 0, 0.53)."]}, "run_times": {"this_calculation": ["GPAW, GLLB-SC ground state and band-edge search (40 atoms, 2×2×2 k-mesh): 3.1 h on 16 vCPUs (Intel Xeon)."]}}